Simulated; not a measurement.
{"formula": "LaNiO3", "space_group": "Pm-3m", "property": "relaxed structure and formation energy", "method": {"name": "r²SCAN+U (U = 2.4 eV on Ni)", "program": "dft", "known_error": "On oxides and halides with a U in our tests, it missed measured formation enthalpies by 0.03 eV per atom and volumes by 1% on average. Its competing phases and elements may have used one too. Put on one zero, their energies agreed within 0.13 meV per atom in nine of ten, but about one magnetic run in fifty ended in another state."}, "notes": ["A learned potential took the relaxation's first steps, and DFT finished it. No distortion of lower symmetry was looked for, except any that an order of spins or orbitals brings, so the crystal may be unstable against one.", "The hull is built from a list of measured and predicted phases of these elements, in the same method. Most of those were relaxed by a learned potential and then loosely by DFT, which in a few left the potential's cell as it was.", "The energies of the metals with a U, and of O₂, F₂ and Cl₂, each have a shift that is fitted to measured formation enthalpies.", "The states at the Fermi level are averaged over about 0.1 eV.", "The formation energy is relative to double hcp La, Ni's fitted energy and O₂'s fitted energy.", "r²SCAN+U can choose the wrong magnetic order, or give one to a crystal that really has none."], "caution": "Some of these results are doubtful; see the notes after them.", "values": {"formation_energy_eV_per_atom": -2.458, "energy_above_hull_meV_per_atom": 21, "band_gap_eV": 0.0, "states_at_fermi_level_per_eV_per_atom": 0.11, "unenhanced_sommerfeld_coefficient_mJ_per_K2_per_mol_of_atoms": 0.25, "density_g_per_cm3": 7.26, "volume_Å3_per_atom": 11.24, "magnetic_order": "ferromagnetic", "kind_of_order_is_decided_in_this_method": true, "net_moment_μB_per_formula_unit": 1.0, "dimensions_of_bonding": 3, "is_polar": false, "nearest_neighbours_Å": {"Ni–O": 1.92, "La–O": 2.71}, "neighbours": {"La": "12 O at 2.71 Å [LaO₁₂ cuboctahedron]", "Ni": "6 O at 1.92 Å [NiO₆ octahedron]", "O": "2 Ni at 1.92 Å (180° apart) and 4 La at 2.71 Å"}, "shortest_distances_of_other_pairs_Å": {"La–Ni": 3.32, "La–La": 3.83, "Ni–Ni": 3.83}, "lowest_mixture_of_other_formulas": [{"formula": "La2O2(O2)", "space_group": "C2/m", "share_of_atoms": 0.36, "formation_energy_eV_per_atom": -3.24, "structure_is_by_analogy": true}, {"formula": "La4Ni3O10", "space_group": "Cmce", "share_of_atoms": 0.34, "formation_energy_eV_per_atom": -2.717, "structure_is_from": "the Materials Project"}, {"formula": "Ni7O8", "space_group": "Fm-3m", "share_of_atoms": 0.3, "formation_energy_eV_per_atom": -1.166, "structure_is_from": "our own calculations"}], "energy_above_that_mixture_meV_per_atom": -18}, "measured": ["Measured on LaNiO3 (R-3c): Sommerfeld coefficient 2.34 mJ/(K² mol of atoms) (on a single crystal).", "Measured on LaNiO3 (phase not stated): band gap 0 eV (metallic, no gap).", "Measured on LaNiO3 (R-3c): band gap 0 eV (a metal, no gap).", "Measured on LaNiO3 (perovskite, R-3c): density 7.212 g/cm³ (from unit-cell volume).", "Measured on LaNiO3 (rhombohedral, R-3c): density 7.219 g/cm³.", "Measured on LaNiO3 (R-3c): volume 11.25 Å³/atom (diffraction).", "Measured on LaNiO3 (R-3c): volume 11.30 Å³/atom (diffraction)."], "structure": {"cell": {"a": 3.83}, "sites": [["La", "1a", 0, 0, 0], ["Ni", "1b", 0.5, 0.5, 0.5], ["O", "3c", 0, 0.5, 0.5]], "relaxed_in": "r²SCAN+U (U = 2.4 eV on Ni)", "before_relaxation": {"source": "a calculated one from the Open Quantum Materials Database", "space_group": "Pm-3m", "cell": {"a": 3.816}, "sites": [["La", "1a", 0, 0, 0], ["Ni", "1b", 0.5, 0.5, 0.5], ["O", "3c", 0, 0.5, 0.5]]}}, "notes_on_the_results": {"notes": ["Through its 12 O, La shares faces with 6 La and 8 Ni, and corners with 12 La. Through its 6 O, Ni shares faces with 8 La, and corners with 6 Ni (Ni–O–Ni 180°).", "The crystal lies 21 meV per atom above another structure of this formula, a measured one (COD 1000308) in space group R-3c. That structure has a formation energy of −2.478 eV per atom and 11.4 Å³ per atom, and is listed with 10 atoms in its primitive cell. On its own mesh of k-points, that structure's gap is zero in r²SCAN+U (a full calculation may find another magnetic order, and a gap that differs by about 1 eV).", "The Ni ions lie on a symmetry axis and, by a rough count from the net moment, may have their d level partly filled, and no run started from a Jahn–Teller distortion that alternates from ion to ion. So r²SCAN+U could have missed a gap that needs such a distortion, or an order of the orbitals or charges.", "Occupations of the d shells' natural orbitals, out of 1 for each spin, with U = 2.4 eV on Ni: Ni, majority 1.00 × 3, 0.84 × 2 and minority 1.00 × 3, 0.24 × 2.", "The electrons with a U may settle in several states, and this is the lowest that a search found in this cell.", "The crystal comes out as a metal with its U, which suits insulators: a U favours moments, and an order of charges or orbitals that would open a gap can be missed."]}, "run_times": {"relaxation_and_ground_state": ["The learned potential PET-OMat, first guess at the structure, which DFT may not use (5 atoms): 8 s on 4 vCPUs (AMD EPYC).", "r²SCAN+U single point, 27 runs: from 5 s (5 atoms, 5×5×5 k-mesh, spin-polarised, light settings) to 21 s (10 atoms, 810 k-points, spin-polarised) on 4 vCPUs (AMD EPYC), summing to 4.1 min.", "r²SCAN+U single point, 2 runs (20 atoms, spin-polarised): 13 s (256 k-points, light settings) and 25 s (392 k-points) on 16 vCPUs (AMD EPYC).", "r²SCAN+U search for the lowest filling of the orbitals, 3 runs (5 atoms, 54 k-points, spin-polarised, light settings): 3 to 7 s each on 4 vCPUs (AMD EPYC), summing to 14 s.", "r²SCAN+U relaxation (5 atoms, 686 k-points, spin-polarised, 5 steps): 14 s on 4 vCPUs (AMD EPYC).", "r²SCAN+U relaxation, 3 runs (spin-polarised): from 11 s (10 atoms, 384 k-points, 4 steps) to 23 s (20 atoms, 196 k-points, 5 steps) on 16 vCPUs (AMD EPYC), summing to 49 s.", "r²SCAN+U single point with band energies, 2 runs (5 atoms, 1,458 k-points, spin-polarised): 13 s (bands at 7 k-points) and 17 s (bands at 140 k-points) on 4 vCPUs (AMD EPYC).", "Together these used 44 vCPU-minutes."]}}